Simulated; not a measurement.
{"formula": "Hf5NiSn3", "space_group": "P6_3/mcm", "property": "optical response and colour of a metal", "method": {"name": "r²SCAN", "program": "dft", "known_error": "In our tests on 21 metals, its reflectance near 633 nm missed the measured one by 4 percentage points in the median, but by 19 to 28 in copper, TiN and AuAl₂, and in an earlier test by 38 in VN."}, "notes": ["The spectrum is that of independent particles, without local fields or spin–orbit coupling. The free electrons' damping isn't calculated, but taken as 0.1 eV. The transitions between bands are smeared by 0.1 eV, and their lifetimes, which would smooth peaks and dips, are left out.", "A reflectance is a flat surface's at normal incidence, and the colour is that of its mirror reflection in daylight. They and ε are means over polarisations. The film is free-standing and has that mean ε, and the sunlight is AM1.5G. The sphere is far smaller than the wavelength, and a value for a range is a mean over photon energy. The dip is the lowest clear local minimum from 390 to 750 nm, and its place is only rough.", "The lowest plasmon is taken as the first energy at which ε₁ rises through zero with an ε₂ under 2, or under 5 if that zero is sharp. The strongest peak of energy loss can lie far higher. Over 8 eV ε₁ often grazes zero, so the plasmon can be many eV wide, and another zero could have counted. Its energy hasn't been tested against measurement."], "structure": {"cell": {"a": 8.541, "c": 5.779}, "sites": [["Hf", "4d", "1/3", "2/3", 0], ["Hf", "6g", 0.252, 0, 0.25], ["Ni", "2b", 0, 0, 0], ["Sn", "6g", 0.6068, 0, 0.25]], "relaxed_in": "r²SCAN", "starting_structure": "a calculated one from the Materials Project"}, "values": {"unscreened_plasma_energy_of_free_electrons_eV": 3.08, "least_unscreened_plasma_energy_over_polarisations_eV": 2.23, "polarisation_of_plasmon_and_onset": "along c", "lowest_plasmon_eV": 16.11, "interband_onset_eV": null, "reflectance_percent": {"450 nm": 47, "550 nm": 47, "633 nm": 46, "650 nm": 46}, "permittivity_at_633_nm": {"ε1": 5.0, "ε2": 15}, "dip_in_reflectance": {"wavelength_nm": 600, "reflectance_percent": 45}, "interband_ε2": {"0.5 eV": 65, "0.75 eV": 34, "1 eV": 30, "1.25 eV": 21, "1.5 eV": 16, "2 eV": 15, "3 eV": 14, "5 eV": 11}, "colour_CIELAB": {"L*": 74, "a*": -2, "b*": -1, "C*": 3}, "sunlight_absorbed_by_an_opaque_piece_percent": 47, "daylight_through_a_10_nm_film_percent": 26, "width_of_hyperbolic_range_eV": 0.0, "absorption_of_a_small_sphere_in_water_um2_per_um3": {"400 to 700 nm": 13, "700 to 1350 nm": 6.6}, "mean_interband_ε2_from_800_to_2500_nm": 30}, "ground_state": {"method": "r²SCAN", "program": "dft", "energy_above_hull_meV_per_atom": 42, "magnetic_order": "none"}, "notes_on_the_results": {"notes": ["The DFT code found the electrons' ground state again for the spectrum, with its own PAW datasets, at the structure that an earlier build had relaxed. The spectrum's ε₁ includes, at each photon energy, the part from the empty bands above those that are summed, and from the atoms' cores where their datasets allow that.", "The free electrons' plasma energy is 3.08 eV (2.2 across c and 4.3 along c). The plasmon is given for light polarised along c, where the crystal conducts best. That polarisation's ε₁ first rises through zero at 1.39 eV, but with an ε₂ of 23 that is too damped to count as a plasmon. The lowest zero that is sharp, or has little loss, is the plasmon at 16.11 eV.", "For light polarised along c, the ε₂ of the transitions between bands is already over 1 at 0.3 eV, the lowest energy that is looked at, so no onset is given. A clear window, in which it stays under 1 just above the plasmon, is looked for only where the plasmon lies under 5 eV.", "At 633 nm, by axis, ε is 8.0 + 14i across c and −1.1 + 17i along c. Depending on the polarisation, it reflects 42% across c and 52% along c, a contrast of 10 points.", "The absorption of a small sphere of it in water has no strong, clear peak between 0.5 and 5 eV, but rises to 43 μm² per μm³ by 5 eV. The sphere's plasmon needs ε₁ near −3.5 and a small ε₂.", "From 2.38 eV to 3.46 eV, ε₁ is negative for one polarisation and positive for another, and that is the widest of several such stretches. But to count as hyperbolic it has to be larger in size than ε₂ in both, and no such range is 0.05 eV wide. Within that stretch it comes nearest at 3.00 eV, where ε is 5.1 + 15i across c and −1.5 + 13i along c.", "ε₁ only grazes zero at the plasmon of 16.11 eV, so a small change in ε₁ would remove that crossing. At energies just above the plasmon it stays under 0.05, and it turns negative again at 16.60 eV. Its widest positive stretch after that is from 17.09 eV to the spectrum's end, at 24.00 eV."]}, "run_times": {"this_property": ["r²SCAN single point with independent-particle optics (18 atoms, 200 k-points, 168 empty bands, k·p interpolation between the k-points): 1.7 min on 16 vCPUs (Intel Xeon)."]}}